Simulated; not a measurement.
{"material": "amorphous Si₅₃Ba₃₆Al₁₁ oxide", "family": "silicate glasses and oxynitrides", "design": {"base": "Si", "second": "Al", "second_percent": 11, "third": "Ba", "third_percent": 36, "fourth": null, "fourth_percent": 0, "nitrogen": 0}, "nominal_atomic_percent": {"Al": 4.26, "Ba": 13.93, "O": 61.32, "Si": 20.5}, "method": "One cell of this glass, which learned potentials quenched from the melt and DFT then relaxed. One cell's values scatter about the glass's. Springs kept the hot anions from pairing. So fast a quench leaves more disorder than a real glass has, and the composition may really crystallise or unmix. VASP then calculated the cells in r²SCAN+rVV10 at one k-point, without spin. A cell counts as relaxed if no force is over 0.15 eV/Å. A learned potential proposes how the ions follow a strain or a field, and directions in which it slides are pinned. That can leave one cell's modulus a fifth too high. The moduli are Voigt's averages, an upper bound. Neighbours are counted within 1.32 times the cation's usual distance to its three nearest anions, and their means are over the cations. The mean bond length averages each kind of bond's median. The formation energy is from the elements' crystals and molecules, whose runs had their own cutoff and k-meshes, with no correction. The electrons' responses are plain r²SCAN's. The spectrum is of independent electrons on a finer mesh, with the empty bands raised by HSE06's shift. Tauc's line is fitted where α is 30,000 to 200,000 per cm, and no gap is given where it ends well below the cells' lowest transitions. The index is at 633 nm, from ε∞ in a finite field, with that spectrum's dispersion.", "check_against_measurements": {"summary": "Against measurements on dense films and bulk glasses of oxides and oxynitrides, this method's mean error, and its root-mean-square error in a change, were: density 1% low and 5% (45 cases); Young's modulus 18% low and 21% (29 cases); index 1% high and 3% (34 cases); dielectric constant κ 3% low and 37% (76 cases); Tauc gap 13% low and 23% (31 cases, and 1 with no value). Over amorphous materials of all sorts, they were 1% high and 2% for 50 bond lengths, and 1% high and 13% for 53 coordination numbers. No formation energy or thermal conductivity was compared.", "properties": {"density": {"bar": "met", "least_change_taken_as_resolved": "12%"}, "Young's modulus": {"bar": "missed, with an error in a change of 21% (23% among films), against a bar of 11% and 64% for predicting no change", "least_change_taken_as_resolved": "26%"}, "refractive index": {"bar": "missed, with an error in a change of 4.1% among films, against a bar of 3.5% and 19% for predicting no change", "least_change_taken_as_resolved": "7%"}, "dielectric constant κ": {"bar": "missed, with an error in a change of 37% (45% among films), against a bar of 15% and 90% for predicting no change", "least_change_taken_as_resolved": "57%"}, "Tauc gap": {"bar": "missed, with an error in a change of 23%, against a bar of 9% and 39% for predicting no change", "least_change_taken_as_resolved": "26%"}, "mean bond length": {"bar": "missed, with an error in a change of 2.7% among films, against a bar of 2% and 22% for predicting no change", "least_change_taken_as_resolved": "4%"}, "mean coordination number": {"bar": "missed, with an error in a change of 13% (15% among films), against a bar of 10% and 69% for predicting no change", "least_change_taken_as_resolved": "17%"}}}, "atoms_in_the_cell": {"Al": 4, "Ba": 14, "O": 60, "Si": 20}, "density_g_per_cm3": 3.864, "youngs_modulus_gpa": 56.608, "mean_coordination": 5.237, "mean_bond_length_angstrom": 2.247, "formation_energy_ev_per_atom": -3.184, "static_dielectric_constant": 9.208, "refractive_index": 1.647, "tauc_gap_ev": 6.147, "bulk_modulus_gpa": 50.939, "shear_modulus_gpa": 21.527, "electronic_dielectric_constant": 2.67, "hse06_gap_between_levels_at_gamma_ev": 5.704, "failures": [], "structure_from_the_learned_potential": {"cubic_cell_side_angstrom": 11.541, "positions_angstrom": {"Al": [[7.401, 4.211, 9.516], [8.109, 10.432, 3.39], [3.258, 0.767, 5.015], [7.791, 1.193, 1.035]], "Ba": [[10.357, 4.158, 4.455], [10.855, 8.382, 4.717], [7.214, 7.915, 6.555], [1.904, 7.459, 1.724], [4.444, 9.553, 9.164], [11.217, 0.687, 2.784], [5.529, 4.132, 5.209], [4.83, 11.376, 1.723], [2.337, 1.972, 11.168], [10.635, 3.026, 8.174], [4.921, 4.312, 0.612], [10.839, 5.005, 0.239], [8.756, 9.947, 10.69], [0.574, 7.615, 8.343]], "O": [[4.751, 11.5, 4.489], [8.832, 7.409, 0.481], [0.625, 6.176, 4.642], [10.839, 7.213, 2.114], [6.396, 7.183, 11.109], [1.291, 6.852, 10.687], [9.455, 1.116, 0.551], [10.559, 5.527, 9.127], [11.136, 2.714, 10.633], [1.779, 4.481, 6.274], [10.201, 10.997, 7.029], [3.353, 2.683, 2.063], [2.805, 8.545, 7.409], [0.7, 0.563, 8.095], [2.337, 4.55, 11.403], [2.97, 0.374, 6.653], [7.708, 3.539, 4.09], [5.464, 6.888, 7.869], [4.211, 6.811, 1.006], [6.045, 0.608, 8.708], [7.911, 0.632, 6.711], [11.093, 9.729, 9.154], [1.985, 9.067, 4.959], [8.089, 5.069, 10.926], [7.485, 0.058, 2.308], [4.042, 4.603, 7.618], [3.089, 6.714, 5.499], [10.132, 0.557, 9.564], [0.516, 9.764, 3.004], [8.279, 4.81, 8.098], [3.683, 6.268, 9.711], [6.343, 7.811, 2.138], [1.711, 4.922, 8.842], [4.959, 2.013, 10.776], [9.086, 9.297, 2.405], [4.565, 8.898, 5.351], [5.832, 10.552, 6.728], [9.276, 11.072, 4.592], [2.804, 4.778, 3.79], [7.472, 2.52, 9.732], [0.942, 2.93, 3.32], [7.13, 2.736, 1.523], [6.817, 9.79, 4.401], [2.993, 0.187, 9.312], [10.113, 1.826, 5.758], [6.853, 5.199, 2.252], [3.341, 2.463, 4.676], [6.301, 6.441, 4.554], [0.338, 0.428, 0.196], [7.614, 10.048, 8.462], [2.308, 2.529, 8.066], [6.956, 0.424, 11.208], [9.625, 6.92, 7.037], [8.525, 6.944, 3.236], [5.768, 4.744, 9.506], [3.154, 9.593, 2.583], [8.45, 7.163, 9.429], [9.38, 4.066, 2.135], [5.094, 9.302, 0.226], [2.052, 0.068, 3.97]], "Si": [[4.802, 5.705, 8.66], [1.992, 10.033, 3.576], [10.689, 1.221, 11.039], [9.27, 6.1, 8.379], [6.289, 1.455, 10.106], [7.834, 3.834, 2.515], [5.467, 10.239, 5.165], [2.264, 5.654, 10.268], [2.539, 3.136, 3.377], [9.348, 7.731, 2.033], [10.978, 11.141, 8.469], [6.96, 11.274, 7.684], [2.332, 0.83, 8.031], [6.904, 6.621, 3.107], [9.379, 0.428, 5.97], [2.04, 5.565, 5.021], [2.502, 4.092, 7.684], [3.135, 8.319, 5.878], [5.403, 7.829, 0.768], [7.889, 6.662, 10.899]]}}, "structure_relaxed_by_dft": {"cubic_cell_side_angstrom": 11.514, "positions_angstrom": {"Al": [[7.401, 4.192, 9.483], [8.089, 10.407, 3.372], [3.255, 0.764, 5.005], [7.766, 1.194, 1.02]], "Ba": [[10.317, 4.163, 4.457], [10.808, 8.381, 4.731], [7.211, 7.905, 6.548], [1.886, 7.452, 1.724], [4.445, 9.492, 9.153], [11.163, 0.702, 2.773], [5.491, 4.112, 5.199], [4.799, 11.403, 1.699], [2.334, 1.961, 11.159], [10.668, 3.034, 8.137], [4.921, 4.327, 0.59], [10.827, 4.992, 0.256], [8.744, 9.917, 10.69], [0.584, 7.59, 8.309]], "O": [[4.746, 11.478, 4.467], [8.81, 7.373, 0.489], [0.615, 6.167, 4.635], [10.819, 7.181, 2.119], [6.371, 7.166, 11.093], [1.28, 6.857, 10.655], [9.424, 1.115, 0.53], [10.545, 5.52, 9.122], [11.125, 2.705, 10.597], [1.764, 4.459, 6.259], [10.192, 10.946, 7.0], [3.365, 2.671, 2.06], [2.797, 8.539, 7.387], [0.713, 0.545, 8.073], [2.308, 4.554, 11.409], [3.001, 0.364, 6.648], [7.67, 3.509, 4.084], [5.429, 6.921, 7.858], [4.195, 6.81, 1.024], [6.013, 0.618, 8.665], [7.903, 0.613, 6.695], [11.069, 9.689, 9.143], [1.978, 9.032, 4.925], [8.067, 5.041, 10.903], [7.47, 0.067, 2.298], [4.028, 4.609, 7.599], [3.088, 6.688, 5.499], [10.106, 0.557, 9.522], [0.488, 9.757, 2.993], [8.28, 4.791, 8.067], [3.675, 6.242, 9.704], [6.341, 7.803, 2.147], [1.702, 4.896, 8.834], [4.938, 2.032, 10.736], [9.063, 9.276, 2.388], [4.555, 8.867, 5.314], [5.824, 10.508, 6.705], [9.26, 11.028, 4.576], [2.803, 4.769, 3.78], [7.46, 2.503, 9.698], [0.93, 2.943, 3.291], [7.096, 2.732, 1.507], [6.812, 9.753, 4.383], [2.996, 0.17, 9.315], [10.102, 1.817, 5.736], [6.836, 5.193, 2.256], [3.313, 2.462, 4.674], [6.282, 6.426, 4.568], [0.336, 0.403, 0.183], [7.595, 10.019, 8.464], [2.313, 2.513, 8.053], [6.92, 0.42, 11.177], [9.625, 6.913, 7.02], [8.513, 6.929, 3.252], [5.776, 4.745, 9.456], [3.129, 9.606, 2.547], [8.421, 7.141, 9.403], [9.354, 4.044, 2.136], [5.1, 9.307, 0.241], [2.027, 0.079, 3.979]], "Si": [[4.792, 5.709, 8.634], [1.969, 10.02, 3.558], [10.664, 1.212, 10.996], [9.26, 6.089, 8.361], [6.264, 1.451, 10.069], [7.803, 3.818, 2.51], [5.458, 10.207, 5.139], [2.247, 5.645, 10.255], [2.531, 3.132, 3.364], [9.33, 7.706, 2.034], [10.957, 11.101, 8.447], [6.94, 11.237, 7.668], [2.346, 0.81, 8.024], [6.888, 6.61, 3.119], [9.368, 0.416, 5.951], [2.03, 5.551, 5.01], [2.495, 4.077, 7.668], [3.13, 8.296, 5.855], [5.391, 7.829, 0.784], [7.863, 6.636, 10.877]]}}, "run_times": ["melt and quench on the learned potential PET-MAD-S 1.6 (with VASP's single points, to correct its pressure), 6 runs (98 to 103 atoms): 4,966 to 8,586 s each on 4 vCPUs (AMD EPYC, Intel Xeon).", "r²SCAN+rVV10 relaxation in VASP, 6 runs (98 to 103 atoms): 242 to 1,346 s each on 16 vCPUs (AMD EPYC, Intel Xeon).", "r²SCAN response to a field in VASP, 4 runs (98 to 101 atoms): 703 to 1,989 s each on 16 vCPUs (AMD EPYC, Intel Xeon).", "r²SCAN+rVV10 force constants in VASP, 4 runs (98 to 101 atoms): 478 to 738 s each on 16 vCPUs (AMD EPYC, Intel Xeon).", "r²SCAN+rVV10 elastic constants in VASP, 6 runs (98 to 103 atoms): 1,069 to 1,656 s each on 16 vCPUs (AMD EPYC, Intel Xeon).", "HSE06 levels in VASP, 4 runs (98 to 101 atoms): 157 to 267 s each on 16 vCPUs (AMD EPYC, Intel Xeon).", "r²SCAN optical spectrum in VASP, 4 runs (98 to 101 atoms): 725 to 1,284 s each on 16 vCPUs (AMD EPYC)."]}